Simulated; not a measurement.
{"formula": "BiIrS", "space_group": "P2_13", "property": "vacancy", "of": {"defect": "Ir vacancy", "charge": 0}, "method": {"name": "r²SCAN supercell, relaxed in a fixed cell", "program": "dft", "known_error": "In 25 pure metals the vacancy's energy was 0.3 eV from the measured one on average and up to 1.1 eV off, and five vacancies other than O's in compounds with a gap were 0.2 to 1.1 eV too low; no alloy or metallic compound was checked, and of magnetic compounds only two oxides, whose O vacancies were 0.3 and 0.9 eV too high."}, "notes": ["It is in a supercell of 72 atoms that repeats every 10.7 Å.", "In the compound the chemical potential of Ir is at most its element's, and wherever it is lower, the vacancy costs less by as much.", "Only the neutral defect was calculated, though in a crystal with a gap a charged one may cost less.", "The values leave out spin–orbit coupling.", "The remaining notes are on the crystal's structure and ground state.", "Without spin–orbit coupling, the gap in r²SCAN of a compound of Pb, Bi or Po can be far wider than the real one, as it is in PbTe and Bi₂Te₃.", "With spin–orbit coupling a gap in r²SCAN is usually too narrow, so it needn't be nearer the real one than the gap without."], "values": {"formation_energy_with_its_atom_put_in_its_element_eV": 2.16, "the_same_with_no_atom_moved_eV": 2.36, "element_as": "fcc Ir (space group Fm-3m)", "change_of_net_moment_muB": null}, "structure": {"cell": {"a": 6.185}, "sites": [["Bi", "4a", 0.3711, 0.3711, 0.3711], ["Ir", "4a", 0.0217, 0.0217, 0.0217], ["S", "4a", 0.6175, 0.6175, 0.6175]], "relaxed_in": "r²SCAN", "starting_structure": "a calculated one from the Materials Project"}, "ground_state": {"method": "r²SCAN", "program": "dft", "energy_above_hull_meV_per_atom": 0, "magnetic_order": "none"}, "notes_on_the_results": {"notes": ["Relaxing moves the nearest atoms: 3 S by 0.09 Å outwards; 3 Bi by 0.08 Å inwards.", "It has no moment in this cell, where both spins share an odd number of electrons equally, though a lone vacancy would have at least one unpaired. The crystal's gap in r²SCAN is 0.96 eV, and the vacancy leaves 1.0 electrons in it, about 0.3 eV above the valence band, and 3.0 empty states in it, about 0.3 eV above the valence band.", "A learned potential (PET-OMat) gave DFT its first guess, and found no other low minimum by pushing the atoms around this vacancy. Two further starting structures for DFT had a new bond between two of the vacancy's anions, or one anion moved into the empty site. Those gave no clearly lower form. Also relaxed: the same site from a starting structure with an anion in the empty site, 2.29 eV higher (its largest move is S's 2.53 Å, its shortest new contact is Bi–S at 2.61 Å and its highest filled level lies about 0.8 eV above the valence band)."]}, "run_times": {"this_property": ["The learned potential PET-OMat, relaxations of a supercell with a vacancy (71 atoms, 1 defect position): 37 s on 16 vCPUs (AMD EPYC).", "r²SCAN relaxation in a fixed cell, 4 runs (4 k-points): from 32 s (72 atoms, 4 steps) to 57 s (71 atoms, 11 steps) on 16 vCPUs (AMD EPYC), summing to 2.9 min.", "r²SCAN single point, 8 runs (71 atoms): from 16 s (4 k-points) to 83 s (4 k-points, spin-polarised) on 16 vCPUs (AMD EPYC), summing to 7.5 min.", "r²SCAN single point, 2 runs (12 atoms): 9 s (24 k-points) and 32 s (96 k-points) on 4 vCPUs (AMD EPYC).", "Together these used 3.0 vCPU-hours.", "Its runs, timed or not, include those on the perfect crystal, but not any shared ones behind its element's energy."]}}